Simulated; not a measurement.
{"formula": "Mg2CrWO6", "space_group": "P1", "property": "phonon spectrum", "method": {"name": "harmonic phonons by finite displacements in r²SCAN+U", "program": "The DFT code for the forces and phonopy 4.13 for the dynamical matrices, with our own scripts for the force constants, their interpolation and the sums", "known_error": "In our tests of r²SCAN on magnetic insulators, mostly with a U, the highest optical frequency at Γ, without any longitudinal shift, was typically 1% from the measured one and at worst 35% (17 crystals), and the entropy, which lacks the spins' part, up to 22% too low (4). Those tests had phonopy's usual interpolation, and not this one, which hasn't been tested against measurement. It's least sure for the softest sound waves, which it can make too stiff or too soft, and so for the displacements, above all in layers, chains or molecules."}, "notes": ["The force constants are from frozen waves at 8 distinct wavevectors, on a superlattice that is at least 10 Å across.", "The LO–TO splitting is from Born charges and ε∞ found by perturbation theory with PBEsol+U, on the crystal as relaxed in PBEsol+U, with a U of 2.8 eV on Cr and 6.2 eV on W, so the longitudinal modes and the highest frequency are less sure than the rest.", "The optical frequencies at Γ are without the shift of the longitudinal modes.", "The sums over the modes are given whether or not the crystal survives to each temperature, and leave out anharmonicity, thermal expansion and the spins' part.", "An instability between the calculated wavevectors could be missed, as could a weak one to a uniform strain.", "The Debye temperature is that of a Debye spectrum with the same mean frequency, and can lie far from the usual one, which rests on the sound waves.", "Wavevectors q are in the reciprocal axes of the conventional cell.", "The values leave out spin–orbit coupling.", "The remaining notes are on the crystal's structure and ground state.", "The gap in r²SCAN+U may be too narrow, but a U on Mo or W can also open a gap in a crystal that is really a metal.", "The magnetic orders were compared without spin–orbit coupling, which is strong on W, and can change which is lowest.", "r²SCAN+U can choose the wrong magnetic order, or give one to a crystal that really has none.", "With a U, an order of the d orbitals can distort a crystal far more than it really does."], "caution": "Some of these results are doubtful; see the notes after them.", "structure": {"cell": {"a": 5.072, "b": 5.123, "c": 5.424, "alpha": 62.14, "beta": 62.71, "gamma": 60.4}, "sites": [["Mg", "1a", 0, 0, 0], ["Mg", "1a", 0.4967, 0.5067, 0.5056], ["Cr", "1a", 0.7886, 0.8001, 0.623], ["W", "1a", 0.2874, 0.3006, 0.1241], ["O", "1a", 0.0689, 0.4156, 0.8451], ["O", "1a", 0.1731, 0.9177, 0.3384], ["O", "1a", 0.4036, 0.6849, 0.8377], ["O", "1a", 0.5516, 0.1864, 0.3415], ["O", "1a", 0.6727, 0.0846, 0.8344], ["O", "1a", 0.9048, 0.5843, 0.333]], "relaxed_in": "r²SCAN+U (U = 1 eV on Cr and 3 eV on W)", "starting_structure": "a calculated one from the Materials Project"}, "values": {"has_imaginary_modes": false, "highest_frequency_cm-1": 805, "optical_frequencies_at_gamma_cm-1": [197, 226, 241, 262, 274, 293, 297, 306, 315, 334, 336, 370, 381, 388, 403, 427, 452, 463, 488, 499, 522, 551, 565, 586, 615, 632, 777], "highest_longitudinal_frequency_at_gamma_cm-1": 803, "frequencies_at_zone_boundary_cm-1": {"q = (1/2, 1/2, 0)": [106, 124, 153, 183, 203, 245, 250, 270, 278, 285, 298, 317, 327, 340, 361, 371, 412, 422, 445, 475, 484, 494, 523, 544, 554, 570, 592, 627, 711, 782], "q = (1/2, 0, 1/2)": [111, 118, 151, 203, 207, 242, 248, 271, 278, 286, 302, 327, 329, 349, 379, 390, 411, 420, 439, 471, 477, 493, 519, 546, 558, 584, 589, 640, 700, 796], "q = (0, 1/2, 1/2)": [115, 118, 155, 193, 207, 238, 259, 270, 273, 280, 298, 312, 326, 345, 358, 383, 414, 430, 436, 465, 483, 494, 516, 545, 552, 566, 581, 634, 715, 778], "q = (1/2, 0, 0)": [116, 124, 154, 175, 188, 228, 268, 279, 289, 308, 312, 322, 338, 343, 357, 378, 396, 413, 425, 456, 478, 507, 512, 525, 558, 575, 600, 643, 732, 786], "q = (0, 1/2, 0)": [116, 128, 143, 176, 182, 236, 262, 269, 292, 299, 314, 321, 340, 345, 359, 381, 400, 410, 437, 465, 470, 488, 521, 550, 559, 584, 601, 637, 731, 777], "q = (1/2, 1/2, 1/2)": [120, 125, 144, 180, 190, 216, 250, 283, 291, 313, 315, 328, 330, 346, 376, 382, 386, 404, 423, 461, 476, 499, 505, 540, 568, 587, 603, 630, 722, 802], "q = (0, 0, 1/2)": [121, 123, 152, 170, 178, 230, 266, 280, 294, 308, 320, 328, 348, 360, 372, 377, 391, 403, 430, 451, 485, 501, 510, 535, 564, 583, 606, 626, 738, 786]}, "dispersion_cm-1": {"(ζ, 0, 0)": {"ζ = 0": [0, 0, 0, 199, 231, 245, 262, 292, 297, 302, 307, 316, 334, 337, 370, 381, 392, 403, 429, 457, 469, 497, 519, 538, 564, 579, 600, 631, 746, 781], "ζ = 1/4*": [75, 78, 127, 190, 216, 228, 264, 281, 286, 305, 314, 320, 333, 350, 361, 384, 391, 410, 427, 454, 468, 503, 521, 536, 555, 580, 598, 636, 738, 785], "ζ = 1/2": [116, 124, 154, 175, 188, 228, 268, 279, 289, 308, 312, 322, 338, 343, 357, 378, 396, 413, 425, 456, 478, 507, 512, 525, 558, 575, 600, 643, 732, 786]}, "(0, ζ, 0)": {"ζ = 0": [0, 0, 0, 198, 226, 247, 264, 275, 294, 299, 308, 317, 334, 341, 371, 382, 388, 416, 430, 456, 480, 493, 520, 541, 554, 580, 606, 629, 741, 777], "ζ = 1/4*": [75, 80, 125, 188, 208, 231, 257, 273, 288, 299, 315, 327, 337, 351, 358, 381, 394, 411, 435, 459, 478, 491, 521, 544, 559, 577, 608, 629, 735, 778], "ζ = 1/2": [116, 128, 143, 176, 182, 236, 262, 269, 292, 299, 314, 321, 340, 345, 359, 381, 400, 410, 437, 465, 470, 488, 521, 550, 559, 584, 601, 637, 731, 777]}, "(0, 0, ζ)": {"ζ = 0": [0, 0, 0, 200, 226, 241, 263, 277, 297, 303, 310, 325, 334, 366, 374, 386, 395, 405, 431, 452, 481, 490, 499, 532, 558, 586, 612, 631, 738, 784], "ζ = 1/4*": [72, 75, 118, 195, 205, 221, 264, 283, 294, 311, 318, 332, 345, 349, 371, 385, 391, 404, 433, 452, 482, 496, 504, 533, 560, 584, 610, 629, 738, 785], "ζ = 1/2": [121, 123, 152, 170, 178, 230, 266, 280, 294, 308, 320, 328, 348, 360, 372, 377, 391, 403, 430, 451, 485, 501, 510, 535, 564, 583, 606, 626, 738, 786]}}, "density_of_states": {"bin_width_cm-1": 50, "percent_of_modes": [0, 2, 8, 5, 6, 12, 13, 10, 8, 9, 8, 9, 4, 0, 3, 3, 0]}, "mean_frequency_cm-1": 392, "mean_frequency_by_element_cm-1": {"Mg": 328, "Cr": 310, "W": 186, "O": 462}, "debye_temperature_of_the_mean_frequency_K": 753, "widest_gap_cm-1": 56, "branch_groups": [{"branches": 3, "range_cm-1": [0, 158], "kinetic_energy_percent": {"W": 71, "O": 14}}, {"branches": 25, "range_cm-1": [170, 643], "kinetic_energy_percent": {"O": 63, "Mg": 23, "Cr": 11}}, {"branches": 1, "range_cm-1": [699, 756], "kinetic_energy_percent": {"O": 92}}, {"branches": 1, "range_cm-1": [770, 805], "kinetic_energy_percent": {"O": 96}}], "zero_point_energy_meV_per_atom": 73.0, "vibrational_free_energy_meV_per_atom": {"50 K": 73, "100 K": 72, "200 K": 66, "298 K": 53, "600 K": -21, "1000 K": -174}, "vibrational_entropy_J_per_K_mol_atoms": {"50 K": 0.5, "100 K": 2.7, "200 K": 9.3, "298 K": 15.7, "600 K": 30.4, "1000 K": 42.5}, "isochoric_heat_capacity_J_per_K_mol_atoms": {"50 K": 1.4, "100 K": 5.6, "200 K": 13.8, "298 K": 18.4, "600 K": 22.9, "1000 K": 24.2}, "isochoric_specific_heat_at_298_K_J_per_g_K": 0.483, "mean_on_site_force_constant_N_per_m": {"Mg": 171, "Cr": 337, "W": 558, "O": 226}, "rms_displacement_along_one_axis_at_298_K_Å": {"Mg": 0.071, "Cr": 0.054, "W": 0.051, "O": 0.069}, "rms_displacement_along_one_axis_at_0_K_Å": {"Mg": 0.049, "Cr": 0.035, "W": 0.026, "O": 0.052}, "rms_displacement_by_axis_at_298_K_Å": {"Mg": {"a": 0.069, "b": 0.069, "c": 0.073}, "Cr": {"a": 0.054, "b": 0.054, "c": 0.055}, "W": {"a": 0.051, "b": 0.051, "c": 0.051}, "O": {"a": 0.068, "b": 0.068, "c": 0.071}}}, "ground_state": {"method": "r²SCAN+U", "program": "dft", "energy_above_hull_meV_per_atom": 82, "magnetic_order": "antiferromagnetic"}, "notes_on_the_results": {"notes": ["For the interpolation, each force constant, apart from the dipoles' part, which is summed by Ewald's method, is shared among its pair's periodic images, with weights that fall as the seventh power of their distance, and the shares are then adjusted to meet Born and Huang's conditions of rotational invariance and zero stress. That leaves the modes at the superlattice's own wavevectors as they were calculated.", "The zone's boundary is listed only where a wave doubles the cell. The softest mode there has 72% of its kinetic energy on W and 12% on O. W moves furthest.", "The forces are those of its calculated antiferromagnetic order at 0 K.", "Its d or f orbitals are ordered, and how its modes split depends on which of their states the search found.", "The dispersion's lines are in the reciprocal axes of the conventional cell, and run from Γ up to the wave that doubles the primitive cell. A point with * is interpolated, which is least sure for the lowest branches, and can make a real mode imaginary, or an imaginary one real. At ζ = 0 the longitudinal modes have their shift for that direction.", "The remaining notes are on the crystal's structure and ground state.", "The crystal's relaxation began in space group R3 with 10 atoms in the primitive cell, and didn't keep that symmetry.", "Learned potentials relaxed some other structures of this formula and put them higher, and DFT didn't calculate them, so one may still be lower.", "The lowest calculated mixture of competing phases rests on the fitted energy of W, with which that metal's compounds are usually off by 0.1 eV for each of its atoms, and seldom by over 0.3. Alloys and other metal-rich compounds of W are left out in r²SCAN+U, and one of them might lower the mixture."]}, "run_times": {"this_property": ["r²SCAN+U single point, 280 runs (spin-polarised): from 9 s (20 atoms, 108 k-points) to 1.9 min (40 atoms, 54 k-points) on 16 vCPUs, summing to 3.5 h.", "PBEsol+U single point, 4 runs (20 atoms, spin-polarised): from 15 s (24 k-points, light settings) to 43 s (60 k-points) on 4 vCPUs (Intel Xeon), summing to 1.8 min.", "PBEsol+U single point (20 atoms, 192 k-points, spin-polarised): 25 s on 16 vCPUs (Intel Xeon).", "PBEsol+U search for the lowest filling of the orbitals, 2 runs (20 atoms, 18 k-points, spin-polarised, light settings): 16 to 95 s each on 4 vCPUs (Intel Xeon).", "PBEsol+U relaxation (20 atoms, 60 k-points, spin-polarised, 7 steps): 15 s on 16 vCPUs (AMD EPYC).", "PBEsol+U single point with band energies, 2 runs (20 atoms, 192 k-points, spin-polarised): 26 s (bands at 132 k-points) and 50 s (bands at 36 k-points) on 16 vCPUs.", "PBEsol+U DFPT permittivity and Born charges with their ground state (20 atoms, 80 k-points, further k-points of its own for the field's response, spin-polarised): 59 s on 16 vCPUs (Intel Xeon).", "phonopy, phonon spectrum and thermal properties from given force constants (10 atoms): 7 s on 4 vCPUs (AMD EPYC).", "phonopy, phonon spectrum and thermal properties from given force constants (10 atoms): 45 s on 1 vCPU (Intel Xeon).", "phonopy, phonon density of states from given force constants (10 atoms): 19 s on 1 vCPU (Intel Xeon).", "phonopy, phonon dispersion from given force constants (10 atoms): 1 s on 1 vCPU (Intel Xeon).", "Together these used 57 vCPU-hours."]}}